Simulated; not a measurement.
{"subject": "Diffusion of one O adatom on bare InAs(110)", "series": ["Adatoms on bare InAs(110), in which the adatom changes", "O adatoms on bare faces of compounds and semiconductors, in which the substrate changes"], "substrate": "The cell has In₃₀As₃₀ and one adatom, in 12.90 × 12.16 Å at 90°, and is 24.6 Å high. The slab was cut from the bulk crystal, with 5 atomic layers and a bare, relaxed back. The lowest 2 are held. Its lattice constants are r²SCAN+rVV10's. The clean slab was relaxed in each semilocal method, also from one random shake, which found nothing lower by over 0.02 eV.", "method": {"r²SCAN+rVV10": "Plane-wave PAW in the DFT code, with a cutoff of 570 eV (the middle of a smooth one), 2 × 2 k-points shifted off Γ, Gaussian smearing of 0.01 eV extrapolated to zero, and a dipole correction. Spin is collinear, with a free moment. Each site and saddle is converged to 0.03 eV/Å on DFT's own forces, and each saddle's DFT curvature along its path is negative or nearly zero, unless a doubt says otherwise. Forces had an SCF tolerance of 1e-6 eV an atom, which is looser than the default. Each energy had the default, and the program's search for lower electronic states.", "rev-vdW-DF2": "Converged in the same way in the same cell, with a cutoff of 510 eV. Its points began at r²SCAN+rVV10's, and it had no search of its own for other sites or paths.", "PBEsol": "Converged in the same way in the same cell, with a cutoff of 510 eV. Its points began at r²SCAN+rVV10's, and it had no search of its own for other sites or paths.", "HSE06+D3(BJ)": "Single points on r²SCAN+rVV10's structures, at 510 eV, with the search for lower electronic states. D3 has its published weights, under which its coefficients can jump along a path, so the barriers are HSE06's without it. Only each route's highest saddle was repeated.", "search": "The learned potential PET-MAD-S v1.6.0, corrected to this case's 162 r²SCAN+rVV10 points, proposed the structures. From 16 unlike places it found 11 sites and traced 36 paths between sites. Exchange with the surface's atoms isn't covered. Every energy here is DFT's, but which sites a saddle joins, and the stability of each point in other directions, rest on that corrected potential. Its last rounds also let routes stop at minima beneath the surface that lie above the lowest site, and those then count among its sites.", "left_out": "The energies have no zero-point or thermal part, and no spin–orbit coupling. The cell is neutral, and the surface has no defects but those named."}, "known_errors": ["Against 87 measured barriers on flat faces, mostly of metals, r²SCAN+rVV10's median error is 26% (0.08 eV), more often too high than too low, which misses our mark of 20%. Between cases that share an adatom or a substrate and differ by over 0.1 eV, it has the right order in 169 of 186 pairs, with a mean error of 47% of the mean difference. The measurements have errors too, and those of different laboratories sometimes differ severalfold. Only 9 of them aren't on metals (Ge(001), Si(001), TiO2(110), graphene), and there the median error is 31% (0.09 eV), or 26% in PBEsol.", "Against 26 measured adsorption energies of metal atoms, nearly all on metals, r²SCAN+rVV10's median error is 26% (0.53 eV; always guessing the measured median gives 15%), and it binds too strongly in 21. That misses our mark of 10%.", "A harder search from other starts, begun on another potential, was made for 19 random cases of this sort (4 slower ones, on the less symmetric faces above all, had not ended, and may do worse). It changed 1 of 18 barriers by over 0.03 eV (+0.12 eV), and 3 more had a value in only one of the searches. Rearranged structures are only met by chance, and it met one over 0.1 eV below the usual search's lowest in 4 of those cases. In one its lowest site was 0.1 eV (3%) lower.", "Thicker or wider slabs of this sort weren't tried with an adatom."], "meanings": "An adsorption energy is from the clean slab and the free atom, and is negative where the atom binds. A barrier for hopping is the highest saddle on the lowest route that was found from the adatom's lowest site to a copy of it, less that site's energy. A structure counts as rearranged, and not as a site, if an atom of the slab has left its place, or if the adatom lies over 2 Å below where it would touch the slab from above (by covalent radii).", "doubts": ["Some of these results are doubtful; see the notes after them."], "energies_eV": {"barrier for hopping, in the easiest direction": {"r²SCAN+rVV10": 1.462, "rev-vdW-DF2": 1.368, "PBEsol": 1.456, "HSE06": 1.975}, "barrier for hopping, in any other direction": {"r²SCAN+rVV10": 1.735, "rev-vdW-DF2": 1.584, "PBEsol": 1.569, "HSE06": 2.093}, "adsorption energy": {"r²SCAN+rVV10": -4.094, "rev-vdW-DF2": -4.403, "PBEsol": -4.689, "HSE06+D3(BJ)": -3.844}}, "agreement_between_methods": ["The barrier for hopping spans 0.607 eV among these 4 methods, or 39% of their mean size.", "The adsorption energy spans 0.845 eV among these 4 methods, or 20% of their mean size.", "They agree on the sign of each energy that more than one of them gives."], "rates_per_second": {"about": "At 25, 100, 250 and 400 °C, for crossing one copy of that saddle from the site that its barrier counts from, by transition-state theory with no tunnelling or recrossing. Every method takes r²SCAN+rVV10's prefactors, which treat the adatom alone, on a held slab, as a quantum harmonic oscillator. The prefactors haven't been checked against measurements, and an error of 0.1 eV in a barrier changes a rate 49-fold at 25 °C and 5.6-fold at 400 °C.", "hopping, in the easiest direction": {"prefactor": "1.2e13, 1.1e13, 9.9e12, 9.6e12 (assumed to be that for hopping in any other direction, so these rates may be tenfold off or more)", "r²SCAN+rVV10": "2.3e-12, 2.0e-7, 8.2e-2, 1.1e2", "rev-vdW-DF2": "9.0e-11, 3.6e-6, 6.6e-1, 5.5e2", "PBEsol": "2.9e-12, 2.4e-7, 9.4e-2, 1.2e2", "HSE06": "4.9e-21, 2.3e-14, 9.4e-7, 1.6e-2", "fastest_over_slowest": "1.8e10, 1.6e8, 7.0e5, 3.5e4"}, "hopping, in any other direction": {"prefactor": "1.2e13, 1.1e13, 9.9e12, 9.6e12 (from vibrations of 3.6, 11.5 and 19.7 THz at the site, and 6.3 and 14.4 THz across the saddle)", "r²SCAN+rVV10": "5.6e-17, 4.0e-11, 1.9e-4, 9.8e-1", "rev-vdW-DF2": "2.0e-14, 4.4e-9, 5.5e-3, 1.3e1", "PBEsol": "3.6e-14, 7.0e-9, 7.6e-3, 1.7e1", "HSE06": "5.0e-23, 5.9e-16, 6.8e-8, 2.0e-3", "fastest_over_slowest": "7.2e8, 1.2e7, 1.1e5, 8.4e3"}}, "routes_in_r²SCAN+rVV10": {"barrier for hopping, in the easiest direction": "The route runs along the [1-10] chains. On the corrected potential the route has 5 moves, of 2.1, 1.2, 2.0, 2.0 and 2.1 Å, and advances by (4.3, 0.0) Å. It stops at a minimum beneath the surface.", "barrier for hopping, in any other direction": "The route runs across the [1-10] chains. On the corrected potential the route has 8 moves, of 2.1, 2.0, 1.6, 2.8, 1.9, 1.2, 1.8 and 2.1 Å, and advances by (0.0, 6.1) Å. It stops at a minimum beneath the surface. "}, "sites_and_saddles_in_r²SCAN+rVV10": {"lowest site": {"nearest_neighbours_A": "1 As at 1.77, 1 In at 2.03", "height_over_the_clean_slab's_outermost_atom_A": 0.31, "most_displaced_atom_of_the_slab": "In, by 0.54 Å", "adatom's_Bader_charge_e": -1.19, "adatom's_Hirshfeld_moment_muB": 0.0, "highest_filled_and_lowest_empty_level_at_the_sampled_k_points_from_the_vacuum_eV": {"r²SCAN+rVV10": [-5.39, -3.79], "HSE06+D3(BJ)": [-5.59, -3.63]}, "atoms_around_the_adatom_A": "O 0.00 0.00 0.00; As -0.99 1.47 -0.08; In 1.76 -0.14 -1.00; In -3.14 0.31 -1.00; As 1.37 -1.87 -2.85; In -0.84 2.64 -2.53; As 3.52 1.56 -0.30"}, "saddle of the hop in the easiest direction": {"energy_over_the_lowest_site_eV": 1.462, "place": "beneath the surface", "nearest_neighbours_A": "1 In at 2.12, 1 In at 2.23, 1 In at 2.30", "height_over_the_clean_slab's_outermost_atom_A": -2.13, "most_displaced_atom_of_the_slab": "In, by 0.47 Å", "adatom's_Bader_charge_e": -1.18, "adatom's_Hirshfeld_moment_muB": 0.09, "highest_filled_and_lowest_empty_level_at_the_sampled_k_points_from_the_vacuum_eV": {"HSE06+D3(BJ)": [-5.36, -5.02]}, "adatom's_rough_share_of_the_motion_along_the_path": 0.5, "atoms_around_the_adatom_A": "O 0.00 0.00 0.00; In 0.52 -1.46 1.45; In -1.73 1.37 -0.32; In 1.99 1.14 -0.05; As -1.81 -0.10 1.95; In 0.11 -1.60 -2.34; As 0.22 3.13 -0.23; As -2.08 -0.12 -2.49; As 2.28 -0.09 -2.42; As 0.17 -3.33 -0.33; As 2.50 -0.03 2.33"}, "saddle of the hop in another direction": {"energy_over_the_lowest_site_eV": 1.735, "place": "beneath the surface", "nearest_neighbours_A": "1 In at 2.06, 1 In at 2.27", "height_over_the_clean_slab's_outermost_atom_A": -3.02, "most_displaced_atom_of_the_slab": "In, by 0.44 Å", "adatom's_Bader_charge_e": -1.06, "adatom's_Hirshfeld_moment_muB": 0.0, "highest_filled_and_lowest_empty_level_at_the_sampled_k_points_from_the_vacuum_eV": {"r²SCAN+rVV10": [-5.22, -4.32], "HSE06+D3(BJ)": [-5.29, -4.12]}, "adatom's_rough_share_of_the_motion_along_the_path": 0.7, "atoms_around_the_adatom_A": "O 0.00 0.00 0.00; In -1.30 -0.38 -1.56; In -0.64 0.31 2.16; As -0.82 -1.96 0.87; As 1.24 1.34 -1.45; In 1.45 2.83 0.73; In 3.34 -0.22 -1.54; In 1.35 -3.39 0.72; As 1.45 1.57 3.07; As -3.19 1.37 -1.52; As 3.44 -1.78 0.60; In -2.95 2.81 0.73; As -0.88 -1.79 -3.69"}, "other site 1, beneath the surface": {"energy_over_the_lowest_site_eV": 0.06, "place": "beneath the surface", "nearest_neighbours_A": "1 As at 1.87, 1 In at 2.09, 1 In at 2.28", "height_over_the_clean_slab's_outermost_atom_A": -1.16, "most_displaced_atom_of_the_slab": "As, by 0.69 Å", "adatom's_Bader_charge_e": -1.25, "adatom's_Hirshfeld_moment_muB": 0.0, "highest_filled_and_lowest_empty_level_at_the_sampled_k_points_from_the_vacuum_eV": {"r²SCAN+rVV10": [-5.27, -3.7]}, "atoms_around_the_adatom_A": "O 0.00 0.00 0.00; As -0.59 -0.42 1.72; In -0.49 1.43 -1.44; In 1.56 -1.51 0.68; In -2.79 -1.53 0.73; As -0.59 -0.24 -3.46; As 1.66 2.87 -1.27; As 1.54 -3.28 -1.25; As 3.67 -0.03 1.21; As -2.74 2.76 -1.20; In 3.72 1.21 -1.13; In 1.59 -1.75 -3.38"}}, "clean_surface": {"band_edges_on_a_Γ_centred_2x2_mesh_from_the_vacuum_eV": {"r²SCAN+rVV10": [-5.1, -4.14], "HSE06+D3(BJ)": [-5.23, -3.97]}, "the_same_at_the_k_points_of_the_adatom's_runs,_which_can_miss_the_edges": {"r²SCAN+rVV10": [-5.4, -3.71], "HSE06+D3(BJ)": [-5.54, -3.54]}}, "free_atom": {"moment_muB": {"r²SCAN+rVV10": 2.0, "rev-vdW-DF2": 2.0, "PBEsol": 2.0, "HSE06+D3(BJ)": 2.0}}, "notes_on_the_results": {"doubts": ["The saddle of the hop in the easiest direction lies beneath the surface.", "The saddle of the hop in another direction lies beneath the surface.", "In r²SCAN+rVV10 the saddle of the hop in the easiest direction has partly filled or nearly touching levels, so the energy and moment there may depend on the cell and the k-mesh, and no polaron was sought."]}, "run_times": ["r²SCAN+rVV10 relaxation of a clean slab (60 atoms): 108 s on 16 vCPUs (AMD EPYC).", "search for sites and paths on the learned potential PET-MAD-S v1.6.0 (61 atoms): 529 s on 8 vCPUs (AMD EPYC).", "r²SCAN+rVV10 single points that steer the search in the DFT code, 31 runs (61 atoms): 104 to 1,165 s each on 16 vCPUs (AMD EPYC, AMD EPYC 9755, Intel Xeon, Intel Xeon 6975P-C, Intel Xeon Platinum 8259CL, Intel Xeon Platinum 8488C).", "search for sites and paths on the learned potential PET-MAD-S v1.6.0, corrected to the DFT points so far, 10 runs (61 atoms): 313 to 1,368 s each on 8 vCPUs (AMD EPYC, Intel Xeon).", "r²SCAN+rVV10 points that settle a minimum, and its search for lower states, in the DFT code, 2 runs (61 atoms): 398 to 652 s each on 16 vCPUs (Intel Xeon).", "r²SCAN+rVV10 points that settle a saddle, and its search for lower states, in the DFT code, 20 runs (61 atoms): 513 to 2,617 s each on 16 vCPUs (AMD EPYC, Intel Xeon).", "search for sites and paths on the learned potential PET-MAD-S v1.6.0, corrected to the DFT points so far, 3 runs (61 atoms): 536 to 905 s each on 16 vCPUs (AMD EPYC).", "r²SCAN+rVV10 single point of a clean slab, with the search for lower states, in the DFT code (60 atoms): 156 s on 16 vCPUs (AMD EPYC).", "r²SCAN+rVV10 states of a free atom in the DFT code (1 atoms): 51 s on 8 vCPUs (AMD EPYC).", "r²SCAN+rVV10 single point of a clean slab, for its band edges, in the DFT code (60 atoms): 16 s on one H200.", "r²SCAN+rVV10 single points for the adatom's vibrations in the DFT code, 2 runs (61 atoms): 178 to 280 s each on 16 vCPUs (AMD EPYC, Intel Xeon).", "rev-vdW-DF2 relaxation of a clean slab, 2 runs (60 atoms): 60 to 90 s each on 16 vCPUs (AMD EPYC).", "rev-vdW-DF2 single point of a clean slab, with the search for lower states, in the DFT code (60 atoms): 159 s on 16 vCPUs (Intel Xeon Platinum 8488C).", "rev-vdW-DF2 states of a free atom in the DFT code (1 atoms): 38 s on 8 vCPUs (AMD EPYC).", "rev-vdW-DF2 points that settle a minimum, and its search for lower states, in the DFT code, 2 runs (61 atoms): 169 to 187 s each on 16 vCPUs (AMD EPYC).", "rev-vdW-DF2 points that settle a saddle, and its search for lower states, in the DFT code, 3 runs (61 atoms): 648 to 1,059 s each on 16 vCPUs (Intel Xeon).", "PBEsol relaxation of a clean slab, 2 runs (60 atoms): 11 to 75 s each on 16 vCPUs (AMD EPYC).", "PBEsol single point of a clean slab, with the search for lower states, in the DFT code (60 atoms): 115 s on 16 vCPUs (AMD EPYC 9755).", "PBEsol states of a free atom in the DFT code (1 atoms): 16 s on 8 vCPUs (AMD EPYC).", "PBEsol points that settle a minimum, and its search for lower states, in the DFT code, 2 runs (61 atoms): 260 to 435 s each on 16 vCPUs (Intel Xeon).", "PBEsol points that settle a saddle, and its search for lower states, in the DFT code, 3 runs (61 atoms): 446 to 684 s each on 16 vCPUs (Intel Xeon).", "HSE06+D3(BJ) single point of a clean slab, with the search for lower states, in the DFT code (60 atoms): 47 s on one H100.", "HSE06+D3(BJ) states of a free atom in the DFT code (1 atoms): 41 s on 8 vCPUs (AMD EPYC).", "HSE06+D3(BJ) single point of a clean slab, for its band edges, in the DFT code (60 atoms): 11 s on one H200.", "HSE06+D3(BJ) single points, with the search for lower states, in the DFT code (61 atoms): 180 s on one H100."]}